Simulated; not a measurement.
{"formula": "Ca2P2S6", "space_group": "P2_1/c", "property": "lattice thermal conductivity", "of": {"temperature_K": 300}, "method": {"name": "the phonons' Boltzmann equation with three-phonon, four-phonon and isotope scattering, and wave-like tunnelling between branches, on forces from r²SCAN", "program": "The DFT code, phono3py 4.13 and FourPhonon 1.3, with our own scripts for the force constants", "known_error": "In our test of r²SCAN near 300 K on 44 crystals that are bonded in three dimensions, it lay typically 13% above single crystals' measured values and 50% above polycrystals', and one in ten was off by a factor of 2."}, "notes": ["The crystal is taken as perfectly ordered, and any mixing of its elements on one kind of site, as in a solid solution, would usually lower the conductivity, and greatly if their masses differ widely.", "The conductivity is a mean over directions, for the perfect lattice as it is at 0 K, whether or not that survives to this temperature.", "The force constants were fitted to the forces in 70 randomly displaced supercells, with Born charges found by perturbation theory with r²SCAN.", "The strongest bonds set the cubic forces' share, which says little of a loosely held atom.", "The carriers' medians are weighted by the heat that each mode carries, and that of the free path needn't be the product of the other two. These medians follow whichever modes still carry the heat, so more scattering can raise them.", "Branches are counted from the lowest at each wavevector.", "The phonons' mesh has 315 wavevectors, and a listed mode's share of the heat is that of all its equivalent wavevectors together. The modes nearest Γ also stand for the longer waves that the mesh misses, so their shares, and those of the lowest frequencies, depend on the mesh.", "Tunnelling between branches is in the conductivity, and is left out of the shares of the heat and of the medians.", "The grains' walls are taken to scatter every phonon. The values by axis within one grain have the bulk crystal's tunnelling.", "An element's sites are numbered in the order in which the structure lists them.", "Wavevectors q are in the reciprocal axes of the conventional cell.", "The remaining notes are on the crystal's structure and ground state.", "The gap in r²SCAN is typically 20 to 30% too narrow, by our tests."], "values": {"conductivity_W_per_m_K": 1.3, "conductivity_by_axis_W_per_m_K": {"a": 1.4, "b": 1.4, "c": 1.2}, "principal_conductivities_W_per_m_K": [1.1, 1.4, 1.4], "isotopically_pure_conductivity_W_per_m_K": 1.3, "conductivity_in_100_nm_grains_W_per_m_K": 1.1, "conductivity_by_axis_within_one_100_nm_grain_W_per_m_K": {"a": 1.1, "b": 1.1, "c": 1.1}, "frequency_below_which_heat_is_carried_in_100_nm_grains_cm-1": {"50%": 51, "90%": 143}, "percent_of_heat_by_the_lowest_three_branches_in_100_nm_grains": 69, "lattice_thermal_diffusivity_mm2_per_s": 0.81, "isochoric_heat_capacity_MJ_per_m3_K": 1.6, "heat_carriers": {"median_free_path_nm": 15, "median_speed_km_per_s": 2.7, "median_lifetime_ps": 5.3, "percent_of_heat_capacity_that_carries_half_the_heat": 0.66}, "frequency_below_which_heat_is_carried_cm-1": {"50%": 46, "90%": 129}, "percent_of_heat_by_frequency_cm-1": {"0 to 20": 7, "20 to 40": 37, "40 to 60": 23, "60 to 80": 13, "80 to 100": 5, "100 to 120": 4, "120 to 140": 3, "140 to 160": 2, "160 to 180": 1, "180 to 200": 1, "over 200": 4}, "percent_of_heat_by_branch": {"1": 25, "2": 23, "3": 27, "4": 4, "5": 2, "6": 1, "7 to 60": 17}, "modes_that_carry_the_most_heat": [{"branch": 3, "at": "q = (0, 1/7, 0)", "equivalent_wavevectors": 2, "frequency_cm-1": 32, "speed_km_per_s": 4.7, "lifetime_ps": 25, "percent_of_heat": 5.7}, {"branch": 3, "at": "q = (1/9, 1/7, 0)", "equivalent_wavevectors": 4, "frequency_cm-1": 48, "speed_km_per_s": 4.7, "lifetime_ps": 7.6, "percent_of_heat": 2.9}, {"branch": 1, "at": "q = (0, 1/7, 0)", "equivalent_wavevectors": 2, "frequency_cm-1": 19, "speed_km_per_s": 2.9, "lifetime_ps": 28, "percent_of_heat": 2.5}, {"branch": 3, "at": "q = (1/9, 0, −1/5)", "equivalent_wavevectors": 2, "frequency_cm-1": 32, "speed_km_per_s": 4.7, "lifetime_ps": 12, "percent_of_heat": 2.5}, {"branch": 1, "at": "q = (1/9, 0, −1/5)", "equivalent_wavevectors": 2, "frequency_cm-1": 18, "speed_km_per_s": 2.8, "lifetime_ps": 32, "percent_of_heat": 2.4}, {"branch": 2, "at": "q = (1/9, 0, 0)", "equivalent_wavevectors": 2, "frequency_cm-1": 21, "speed_km_per_s": 3.0, "lifetime_ps": 27, "percent_of_heat": 2.4}, {"branch": 3, "at": "q = (1/9, 1/7, −1/5)", "equivalent_wavevectors": 4, "frequency_cm-1": 47, "speed_km_per_s": 4.6, "lifetime_ps": 6.1, "percent_of_heat": 2.2}, {"branch": 2, "at": "q = (1/9, 1/7, −1/5)", "equivalent_wavevectors": 4, "frequency_cm-1": 27, "speed_km_per_s": 3.0, "lifetime_ps": 13, "percent_of_heat": 2.0}], "heat_capacity_weighted_anharmonic_linewidth_percent_of_frequency": 2.7, "cubic_forces_at_classical_thermal_displacements_percent_of_harmonic": 16, "four_phonon_percent_of_heat_carrying_phonons_scattering": 14, "tunnelling_percent_of_conductivity": 16}, "structure": {"cell": {"a": 6.575, "b": 7.316, "c": 11.135, "beta": 124.07}, "sites": [["Ca", "4e", 0.2134, 0.1193, 0.2525], ["P", "4e", 0.1351, 0.6087, 0.0659], ["S", "4e", 0.0797, 0.1937, 0.9324], ["S", "4e", 0.2748, 0.6933, 0.9531], ["S", "4e", 0.3832, 0.0067, 0.7592]], "relaxed_in": "r²SCAN", "starting_structure": "a calculated one from the Materials Project"}, "ground_state": {"method": "r²SCAN", "program": "dft", "energy_above_hull_meV_per_atom": 0, "magnetic_order": "none"}, "notes_on_the_results": {"notes": ["The direction of the lowest principal value lies 13° from the normal to a and b.", "The conductivity would be 16% higher without four-phonon scattering, and unchanged in the relaxation-time approximation.", "Our own correction for the longest sound waves, which phono3py's mesh samples poorly, gives 14% of the conductivity.", "Tunnelling isn't calculated again for the mean values without four-phonon scattering, with one isotope of each element and in grains, but is held at 0.20 W/(m K).", "By the fitted force constants, the lowest optical mode at Γ is 70 cm⁻¹, with 58% of its kinetic energy on S (28% on S2 and 27% on S1), 30% on Ca and 12% on P; and the lowest mode of the waves that double the cell, at q = (0, 0, 1/2), is 48 cm⁻¹, moving the atoms mostly along a, with 55% of its kinetic energy on S (20% on S1 and 19% on S2), 28% on Ca and 16% on P.", "A separate calculation of its harmonic spectrum, by frozen waves, found no imaginary mode at its own wavevectors."]}, "run_times": {"this_property": ["Drawing of randomly displaced supercells: 2 s on 4 vCPUs (AMD EPYC).", "r²SCAN single point, 74 runs: from 8 s (60 atoms, 6 k-points) to 46 s (100 atoms, 12 k-points) on 16 vCPUs (AMD EPYC), summing to 23 min.", "r²SCAN DFPT permittivity and Born charges with their ground state (20 atoms, 24 k-points, further k-points of its own for the field's response): 18 s on 16 vCPUs (AMD EPYC).", "phono3py and FourPhonon, phonon Boltzmann transport with three-phonon scattering and randomly sampled four-phonon processes, after a fit of force constants to given forces (20 atoms, 315 three-phonon q-points): 4.0 min on 16 vCPUs (AMD EPYC).", "Together these used 7.2 vCPU-hours."]}}